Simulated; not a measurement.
{"formula": "C14H17N3O2", "space_group": "P-1", "property": "relaxed structure and formation energy", "method": {"name": "r²SCAN+rVV10", "program": "dft", "known_error": "On molecular and organic crystals with hydrogen in our tests, none with a Hubbard U, it put 14 formation energies 0.1 eV per atom below their measured enthalpies, and made volumes 5% too small, on average. Its competing phases and elements may have used any of our builds. Put on one zero, their energies agreed within 0.13 meV per atom in nine of ten, but about one magnetic run in fifty ended in another state."}, "notes": ["The hull is built from a list of measured and predicted phases of these elements, in the same method. Most of those were relaxed by a learned potential and then loosely by DFT, which in a few left the potential's cell as it was.", "The formation energy leaves out zero-point energy, which matters with so much hydrogen, and in our tests those of compounds rich in N–H bonds lay 0.06 to 0.19 eV per atom below their measured enthalpies.", "The cohesive energy is relative to free atoms, and not to free molecules.", "An organic compound can lie far above the hull and still keep, since its bonds change only over high barriers.", "The groups are judged by their atoms' distances, and leave out bonds to metals.", "A label such as C1 counts that element's sites, in the structure's order.", "The formation energy is relative to graphite, H₂ molecules, O₂ molecules and N₂ molecules.", "Our list of phases has no other structure of this formula, so none was compared.", "In a crystal of molecules, the gap in r²SCAN+rVV10 was typically 35 to 45% narrower than by G₀W₀ in our tests."], "values": {"formation_energy_eV_per_atom": -0.085, "energy_above_hull_meV_per_atom": 254, "cohesive_energy_eV_per_atom": 4.74, "band_gap_eV": 2.82, "gap_is_direct": true, "least_direct_gap_eV": 2.82, "density_g_per_cm3": 1.27, "volume_Å3_per_atom": 9.42, "magnetic_order": "none", "covalent_groups_of_non_metals_per_formula_unit": {"C14H17N3O2": 1}, "dimensions_of_bonding": 0, "is_polar": false, "nearest_neighbours_Å": {"H–O": 0.99, "H–N": 1.01, "C–H": 1.08, "C–C": 1.21, "C–N": 1.34, "C–O": 1.43}, "neighbours": {"C1": "1 H at 1.08 Å and 2 C at 1.39 Å (C–C–C 117°)", "C2 and C3": "1 N at 1.34 Å and 2 C at 1.39 to 1.42 Å", "C4": "3 N (1 at 1.34, 1 at 1.35 and 1 at 1.36 Å)", "C5, C9, C11 and C12": "3 H at 1.09 Å and 1 C at 1.53 Å", "C6, C7, C8 and C13": "2 C (1 at 1.21 and 1 at 1.42 to 1.47 Å) (168 to 175° apart)", "C10 and C14": "1 O at 1.43 Å and 3 C at 1.47 to 1.53 Å", "H1, H2, H3, H5, H6, H7, H8, H9, H10, H12, H13, H14 and H15": "1 C at 1.08 to 1.09 Å", "H4": "1 N at 1.02 Å, facing 1 N at 2.05 Å (N–H···N 170°)", "H11": "1 N at 1.01 Å, facing 1 O at 2.37 Å (N–H···O 146°)", "H16": "1 O at 1.00 Å, facing 1 N at 1.73 Å (O–H···N 165°)", "H17": "1 O at 0.99 Å, facing 1 O at 1.73 Å (O–H···O 175°)", "O1 and O2": "1 H at 0.99 to 1.00 Å and 1 C at 1.43 Å", "N1 and N2": "2 C at 1.34 to 1.36 Å (117° apart)", "N3": "2 H at 1.01 and 1.02 Å (121° apart) and 1 C at 1.34 Å"}, "lowest_mixture_of_other_formulas": [{"formula": "NH3·H2O", "space_group": "Pbca", "share_of_atoms": 0.389, "formation_energy_eV_per_atom": -0.675}, {"formula": "C", "share_of_atoms": 0.361}, {"formula": "CH4", "space_group": "I-43m", "share_of_atoms": 0.139, "formation_energy_eV_per_atom": -0.258, "structure_is_from": "the Materials Project"}, {"formula": "NH3", "space_group": "P2_13", "share_of_atoms": 0.111, "formation_energy_eV_per_atom": -0.365, "structure_is_from": "the Materials Project"}], "energy_above_that_mixture_meV_per_atom": 254}, "structure": {"cell": {"a": 7.697, "b": 9.656, "c": 9.657, "alpha": 79.53, "beta": 86.8, "gamma": 73.97}, "sites": [["C", "2i", -0.0043, 0.154, 0.0735], ["C", "2i", 0.0757, 0.0599, 0.1937], ["C", "2i", 0.1624, 0.7387, 0.9061], ["C", "2i", 0.1623, 0.8374, 0.6712], ["C", "2i", 0.1712, 0.5576, 0.3811], ["C", "2i", 0.2333, 0.6312, 0.0249], ["C", "2i", 0.2497, 0.9607, 0.1895], ["C", "2i", 0.2672, 0.5531, 0.1385], ["C", "2i", 0.2744, 0.3174, 0.2934], ["C", "2i", 0.3006, 0.4704, 0.2823], ["C", "2i", 0.297, 0.1079, 0.748], ["C", "2i", 0.3372, 0.2927, 0.8895], ["C", "2i", 0.4025, 0.882, 0.2011], ["C", "2i", 0.4116, 0.2086, 0.7699], ["H", "2i", 0.057, 0.15, 0.9708], ["H", "2i", 0.0315, 0.5662, 0.3568], ["H", "2i", 0.139, 0.3247, 0.259], ["H", "2i", 0.1755, 0.9163, 0.4643], ["H", "2i", 0.1885, 0.6675, 0.3698], ["H", "2i", 0.1583, 0.1736, 0.7252], ["H", "2i", 0.2011, 0.5009, 0.489], ["H", "2i", 0.1982, 0.3576, 0.8658], ["H", "2i", 0.2916, 0.2631, 0.4032], ["H", "2i", 0.2988, 0.0249, 0.8417], ["H", "2i", 0.3615, 0.7688, 0.5279], ["H", "2i", 0.3383, 0.2171, 0.9885], ["H", "2i", 0.3493, 0.0535, 0.6588], ["H", "2i", 0.373, 0.253, 0.2279], ["H", "2i", 0.4182, 0.3657, 0.9027], ["H", "2i", 0.4287, 0.6046, 0.7298], ["H", "2i", 0.4561, 0.3868, 0.6542], ["O", "2i", 0.4094, 0.3055, 0.6391], ["O", "2i", 0.4796, 0.4605, 0.3242], ["N", "2i", 0.0017, 0.9372, 0.679], ["N", "2i", 0.2429, 0.7333, 0.7796], ["N", "2i", 0.245, 0.8434, 0.5457]], "relaxed_in": "r²SCAN+rVV10", "before_relaxation": {"source": "a measured one from the Crystallography Open Database", "space_group": "P-1", "cell": {"a": 7.997, "b": 9.737, "c": 9.833, "alpha": 78.98, "beta": 86.22, "gamma": 73.1}, "sites": [["C", "2i", 0, 0.1544, 0.0784], ["C", "2i", 0.0767, 0.0621, 0.197], ["C", "2i", 0.156, 0.7415, 0.9048], ["C", "2i", 0.1576, 0.8368, 0.6731], ["C", "2i", 0.1769, 0.5473, 0.3757], ["C", "2i", 0.2293, 0.6345, 0.024], ["C", "2i", 0.2498, 0.963, 0.1952], ["C", "2i", 0.2666, 0.5563, 0.1337], ["C", "2i", 0.2903, 0.315, 0.2802], ["C", "2i", 0.304, 0.4686, 0.2747], ["C", "2i", 0.311, 0.1061, 0.7428], ["C", "2i", 0.3494, 0.2818, 0.887], ["C", "2i", 0.3969, 0.8873, 0.2075], ["C", "2i", 0.4202, 0.2037, 0.7665], ["H", "2i", 0.0511, 0.1468, 0.9914], ["H", "2i", 0.0595, 0.5543, 0.3527], ["H", "2i", 0.1756, 0.3201, 0.2522], ["H", "2i", 0.1827, 0.9003, 0.4792], ["H", "2i", 0.1891, 0.6435, 0.3699], ["H", "2i", 0.1922, 0.1637, 0.7252], ["H", "2i", 0.2019, 0.4938, 0.4682], ["H", "2i", 0.2303, 0.3386, 0.8694], ["H", "2i", 0.3106, 0.2612, 0.3731], ["H", "2i", 0.3146, 0.0323, 0.8237], ["H", "2i", 0.3369, 0.7755, 0.5405], ["H", "2i", 0.3545, 0.2112, 0.9705], ["H", "2i", 0.3571, 0.0605, 0.6646], ["H", "2i", 0.376, 0.2667, 0.2188], ["H", "2i", 0.4185, 0.3449, 0.8971], ["H", "2i", 0.4514, 0.5899, 0.7292], ["H", "2i", 0.4536, 0.3706, 0.6525], ["O", "2i", 0.4161, 0.3042, 0.6397], ["O", "2i", 0.4751, 0.4631, 0.3146], ["N", "2i", 0.0004, 0.9358, 0.6786], ["N", "2i", 0.2375, 0.7352, 0.7815], ["N", "2i", 0.2388, 0.8402, 0.5502]]}}, "measured": ["Measured at 173 K: a = 7.997 Å, b = 9.737 Å, c = 9.833 Å, α = 78.98°, β = 86.22° and γ = 73.10° (Cheng et al., Acta Crystallographica C, 2011; COD 2018170). The relaxed volume is 5.7% smaller. In the measured cell, the relaxed fractional coordinates put every atom but H within 0.18 Å of its measured place, and every H within 0.33 Å. A measured place of H is often rough, above all where it was found with X-rays, which hardly see H and put it too near the atom that it is bonded to."], "notes_on_the_results": {"notes": ["DFT reaches this structure both by itself and after a learned potential has taken the relaxation's first steps. No distortion of lower symmetry was looked for, except any that an order of spins or orbitals brings, so the crystal may be unstable against one.", "Its volume ends 6% smaller than in the measured structure from which it began. The calculation leaves out thermal and zero-point expansion.", "The strongest bonds, judged by their lengths, form separate C₁₄H₁₇O₂N₃ groups, and the shortest contact between those is H–N at 1.73 Å. Between atoms other than H it is O–N at 2.70 Å.", "No moments survive from a start with parallel spins.", "The band gap is direct, at Γ. The conduction bands are as low at a point near k = (0.27, 0.12, 0.05), to within 0.01 eV. Here k is in the reciprocal axes of the conventional cell."]}, "run_times": {"relaxation_and_ground_state": ["The learned potential PET-MAD, first guess at the structure, which DFT may not use (72 atoms): 70 s on 4 vCPUs (AMD EPYC).", "r²SCAN+rVV10 single point, 2 runs (72 atoms, spin-polarised): 11 s (18 k-points) and 23 s (12 k-points) on 16 vCPUs.", "r²SCAN+rVV10 relaxation, 4 runs (72 atoms): from 9 s (18 k-points, 2 steps) to 27 s (12 k-points, 15 steps) on 16 vCPUs (AMD EPYC), summing to 72 s.", "r²SCAN+rVV10 single point with band energies, 2 runs (72 atoms, 18 k-points): 13 s (bands at 23 k-points) and 62 s (bands at 95 k-points) on 16 vCPUs.", "Together these used 53 vCPU-minutes."]}}